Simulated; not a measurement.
{"formula": "Cu3ZnF8", "space_group": "Cm", "property": "relaxed structure and formation energy", "method": {"name": "r²SCAN+U (U = 3 eV on Cu)", "program": "dft", "known_error": "On oxides, oxysalts and halides of mono- and divalent Cu in our tests, each left out of the fit of its elements' energies, it missed measured formation enthalpies by 0.02 eV per atom on average. Its competing phases and elements may have used one too. Put on one zero, their energies agreed within 0.13 meV per atom in nine of ten, but about one magnetic run in fifty ended in another state."}, "notes": ["The hull is built from a list of measured and predicted phases of these elements, in the same method. Most of those were relaxed by a learned potential and then loosely by DFT, which in a few left the potential's cell as it was.", "The energies of the metals with a U, and of O₂, F₂ and Cl₂, each have a shift that is fitted to measured formation enthalpies.", "A label such as Cu1 counts that element's sites, in the structure's order.", "The formation energy is relative to Cu's fitted energy, hcp Zn and F₂'s fitted energy.", "Our list of phases has no other structure of this formula, so none was compared.", "Its gap is called direct or indirect in the zone of the magnetic cell, which is twice as large as the crystal's primitive cell and folds its bands.", "In our tests on five chlorides and bromides, the gap in r²SCAN with a U was up to 1.5 eV too narrow. We have tested no fluoride, whose gap may be several eV too narrow.", "r²SCAN+U can choose the wrong magnetic order, or give one to a crystal that really has none."], "caution": "Some of these results are doubtful; see the notes after them.", "values": {"formation_energy_eV_per_atom": -1.983, "energy_above_hull_meV_per_atom": 77, "band_gap_eV": 2.6, "gap_is_direct": false, "least_direct_gap_eV": 2.65, "density_g_per_cm3": 4.25, "volume_Å3_per_atom": 13.3, "magnetic_order": "antiferromagnetic", "kind_of_order_is_decided_in_this_method": true, "net_moment_μB_per_formula_unit": 0.0, "dimensions_of_bonding": 3, "is_polar": true, "nearest_neighbours_Å": {"Cu–F": 1.84, "Zn–F": 1.89}, "neighbours": {"Cu1": "6 F at 1.86 to 2.27 Å [CuF₆ octahedron, uneven bonds, angles 80 to 99°]", "Cu2": "6 F (5 at 1.84 to 2.15 and 1 at 2.62 Å)", "Cu3": "6 F (5 at 1.85 to 2.13 and 1 at 2.49 Å)", "Zn": "6 F (5 at 1.89 to 2.06 and 1 at 2.31 Å) [ZnF₆ octahedron, uneven bonds, angles 74 to 106°]", "F1": "2 Cu at 1.84 and 1.86 Å (157° apart)", "F2": "3 Cu (1 at 1.86, 1 at 2.13 and 1 at 2.14 Å)", "F3": "2 Cu at 1.94 and 2.15 Å and 1 Zn at 2.00 Å", "F4": "1 Cu at 1.85 Å and 1 Zn at 1.89 Å (Cu–F–Zn 154°)", "F5": "3 Cu (2 at 1.94 and 1 at 2.49 Å, the nearest two 161° apart) and 1 Zn at 2.31 Å", "F6": "2 Cu at 2.05 Å and 1 Zn at 2.06 Å", "F7": "3 Cu (2 at 1.97 and 1 at 2.27 Å, the nearest two 153° apart)", "F8": "2 Cu at 1.99 and 2.62 Å and 2 Zn at 2.00 Å"}, "shortest_distances_of_other_pairs_Å": {"Cu–Cu": 3.13, "Cu–Zn": 3.2, "Zn–Zn": 3.83}, "lowest_mixture_of_other_formulas": [{"formula": "CuF2", "space_group": "P2_1/c", "share_of_atoms": 0.75, "formation_energy_eV_per_atom": -1.878, "structure_is_from": "the Materials Project"}, {"formula": "ZnF2", "space_group": "P4_2/mnm", "share_of_atoms": 0.25, "formation_energy_eV_per_atom": -2.605, "structure_is_from": "the Materials Project"}], "energy_above_that_mixture_meV_per_atom": 77}, "structure": {"cell": {"a": 13.474, "b": 3.833, "c": 6.598, "beta": 110.52}, "sites": [["Cu", "2a", 0, 0, 0], ["Cu", "2a", 0.0967, 0, 0.5875], ["Cu", "2a", 0.2994, 0, 0.0049], ["Zn", "2a", 0.3915, 0, 0.5945], ["F", "2a", 0.0762, 0, 0.2961], ["F", "2a", 0.1303, 0, 0.8865], ["F", "2a", 0.267, 0, 0.6942], ["F", "2a", 0.3135, 0, 0.2947], ["F", "2a", 0.4766, 0, 0.9662], ["F", "2a", 0.5401, 0, 0.5699], ["F", "2a", 0.8345, 0, 0.0159], ["F", "2a", 0.9229, 0, 0.681]], "relaxed_in": "r²SCAN+U (U = 3 eV on Cu)", "before_relaxation": {"source": "a calculated one from the Alexandria database", "space_group": "Cm", "cell": {"a": 13.331, "b": 3.92, "c": 6.674, "beta": 109.06}, "sites": [["Cu", "2a", 0, 0, 0], ["Cu", "2a", 0.0925, 0, 0.5859], ["Cu", "2a", 0.2983, 0, 0.0083], ["Zn", "2a", 0.3912, 0, 0.5909], ["F", "2a", 0.0815, 0, 0.2999], ["F", "2a", 0.1272, 0, 0.8965], ["F", "2a", 0.2677, 0, 0.7051], ["F", "2a", 0.3088, 0, 0.2936], ["F", "2a", 0.4781, 0, 0.9591], ["F", "2a", 0.5454, 0, 0.5731], ["F", "2a", 0.8495, 0, 0.028], ["F", "2a", 0.9202, 0, 0.6607]]}}, "notes_on_the_results": {"notes": ["DFT reaches this structure both by itself and after a learned potential has taken the relaxation's first steps. No distortion of lower symmetry was looked for, except any that an order of spins or orbitals brings, so the crystal may be unstable against one.", "Through its 6 F, Cu1 shares edges with 3 Cu and 2 Zn, and corners with 4 Cu (Cu–F–Cu 141 to 161°). Through its 6 F, Cu2 shares edges with 2 Cu and 2 Zn, and corners with 3 Cu (Cu–F–Cu 138 to 157°) and 1 Zn. Through its 6 F, Cu3 shares edges with 3 Cu and 1 Zn, and corners with 3 Cu (Cu–F–Cu 141 to 153°) and 1 Zn. Through its 6 F, Zn shares edges with 5 Cu, and corners with 2 Cu and 2 Zn (Zn–F–Zn 146°).", "Occupations of the d shells' natural orbitals, out of 1 for each spin, with U = 3 eV on Cu: Cu1, majority 1.00 × 2, 0.99 × 3 and minority 1.00 × 2, 0.99 × 2, 0.19; Cu2, majority 1.00, 0.99 × 3, 0.98 and minority 1.00 × 2, 0.99 × 2, 0.21; Cu3, majority 1.00, 0.99 × 4 and minority 1.00 × 2, 0.99 × 2, 0.20.", "The electrons with a U may settle in several states, and this is the lowest that a search found in this cell."]}, "run_times": {"relaxation_and_ground_state": ["The learned potential PET-MAD, first guess at the structure, which DFT may not use (12 atoms): 14 s on 4 vCPUs (AMD EPYC).", "r²SCAN+U single point, 12 runs (12 atoms): from 14 s (72 k-points, light settings) to 32 s (72 k-points, spin-polarised) on 4 vCPUs (AMD EPYC), summing to 5.2 min.", "r²SCAN+U single point, 26 runs (spin-polarised): from 11 s (24 atoms, 36 k-points, light settings) to 1.8 min (24 atoms, 144 k-points) on 16 vCPUs (AMD EPYC), summing to 9.1 min.", "r²SCAN+U search for the lowest filling of the orbitals, 3 runs (spin-polarised, light settings): from 45 s (24 atoms, 8 k-points) to 66 s (12 atoms, 16 k-points) on 4 vCPUs (AMD EPYC), summing to 2.8 min.", "r²SCAN+U relaxation, 5 runs (spin-polarised): from 15 s (12 atoms, 36 k-points, 6 steps) to 59 s (24 atoms, 36 k-points, 7 steps) on 16 vCPUs (AMD EPYC), summing to 3.1 min.", "r²SCAN+U single point with band energies, 3 runs (24 atoms, 144 k-points, spin-polarised): from 70 s (bands at 15 k-points) to 2.2 min (bands at 126 k-points) on 16 vCPUs (AMD EPYC), summing to 5.0 min.", "Together these used 5.1 vCPU-hours."]}}